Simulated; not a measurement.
{"formula": "Cs2ThI8", "space_group": "C2/m", "property": "Bader charges", "method": {"name": "r²SCAN+rVV10, with Bader's analysis of the density", "program": "our DFT code", "known_error": "In our tests on over 100 crystals, our DFT code's and VASP's mean charges of an element differed by 0.01 e in the median, and by about 0.3 e at most, in perchlorates, where our DFT code's match a calculation with all the electrons."}, "notes": ["Sites are numbered by element in the order of the structure's list, and are given only where an element's atoms differ by 0.05 e or more.", "A Bader charge is not an oxidation state: in a salt it's usually smaller, and in an alloy it also counts how the atoms share the space.", "Our own script averages the atoms' charges, and gives any maximum of the density on a bond between two like atoms of a non-metal or metalloid to those atoms.", "The values leave out spin–orbit coupling.", "The remaining notes are on the crystal's structure and ground state.", "The gap of a halide in r²SCAN+rVV10 is typically 25 to 35% too narrow, by our tests."], "caution": "The crystal's structure or ground state is in some doubt; see the notes after the results.", "structure": {"cell": {"a": 10.837, "b": 11.09, "c": 9.588, "beta": 106.13}, "sites": [["Cs", "4i", 0.2091, 0, 0.6022], ["Th", "2a", 0, 0, 0], ["I", "4i", 0.2863, 0, 1.005], ["I", "4i", 0.4274, 0, 0.3551], ["I", "8j", 0.0557, 0.1886, 0.2449]], "relaxed_in": "r²SCAN+rVV10", "starting_structure": "a calculated one from the Alexandria database"}, "values": {"mean_charges_e": {"Cs": 0.84, "Th": 2.26, "I": -0.49}, "charges_of_unlike_sites_e": {"I1": -0.54, "I2": -0.12, "I3": -0.65}, "mean_basin_volumes_Å3": {"Cs": 41.4, "Th": 23.1, "I": 53.5}}, "ground_state": {"method": "r²SCAN+rVV10", "program": "our DFT code", "energy_above_hull_meV_per_atom": 67, "magnetic_order": "none"}, "notes_on_the_results": {"notes": ["The basins leave out 4% of the cell, where the density is under 0.001 electrons per bohr³.", "The remaining notes are on the crystal's structure and ground state.", "The crystal's relaxation moved far from the starting structure."]}, "run_times": {"this_property": ["Our DFT code, r²SCAN+rVV10 single point with Bader charges (11 atoms, 75 k-points): 20 s on 16 vCPUs (Intel Xeon)."]}}